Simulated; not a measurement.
{"series": "insertion in a surface bond, as the crystal changes (reaction: GeH₂(g) + H* → GeH₃*; face: (001)-2×1; cover of the other sites: H)", "what_changes": "the crystal", "about": "These values are gathered from the members' own records, and the series may have further members that aren't given here. A pair of members is compared in the methods that have both. The methods disagree on it if two put it in opposite orders, each by more than any stated margin, and it's otherwise too close to tell if one is within that margin. Signs are counted likewise. A percentage is null where the mean size is within the margin. Agreement between methods doesn't show that they're right.", "quantities": [{"quantity": "the adsorption energy, in eV", "methods_and_checks": ["Plane-wave PAW DFT on slabs in the DFT code, with no zero-point terms. A learned potential proposed the structures, r²SCAN+rVV10 converged them, and any other method is a single point on those. This sort of step hasn't been checked against measurements. Where 17 of our saddles' energies from the gas were set against experiments, mostly for small molecules on silicon and metals, r²SCAN+rVV10 was off by 0.38 eV on average (70% of their mean size), and too low in 16. On the same structures the error was 0.30 eV (55%) in rev-vdW-DF2, 0.28 eV (51%) in RPBE. RPBE has no dispersion term, so can put a state that dispersion binds, as it does a large adsorbed molecule, far too high. The methods' agreement is therefore also counted without it. A value “on a cluster” is a hybrid's on the slab, corrected to the named method on a cluster that is cut from it, and so isn't independent of that hybrid's."], "members": [{"member": "Ge, at a surface Ge atom", "r²SCAN+rVV10": -1.07, "CCSD(T) on a cluster": -0.87, "HSE06-D3(BJ)": -1.12, "rev-vdW-DF2": -0.98, "RPBE": -0.43, "ωB97M-V": -0.85}, {"member": "Si, at a surface Si atom", "r²SCAN+rVV10": -1.03, "CCSD(T) on a cluster": -0.87, "HSE06-D3(BJ)": -1.11, "rev-vdW-DF2": -0.95, "RPBE": -0.33, "ωB97M-V": -0.88}], "agreement": {"margin": 0.03, "all methods but CCSD(T) on a cluster and RPBE": {"on_each_member's_sign": {"agree": 2, "disagree": 0}, "on_each_pair's_order": {"agree": 0, "disagree": 0, "too_close_to_tell": 1}}, "all methods": {"on_each_member's_sign": {"agree": 2, "disagree": 0}, "on_each_pair's_order": {"agree": 0, "disagree": 0, "too_close_to_tell": 1}}, "HSE06-D3(BJ) against r²SCAN+rVV10": {"on_each_member's_sign": {"agree": 2, "disagree": 0}, "on_each_pair's_order": {"agree": 0, "disagree": 0, "too_close_to_tell": 1}, "mean_difference": -0.065, "mean_absolute_difference_as_percent_of_the_mean_size": 6.2, "mean_absolute_difference_in_changes_between_members_as_percent_of_their_mean_size": 75.0}, "rev-vdW-DF2 against r²SCAN+rVV10": {"on_each_member's_sign": {"agree": 2, "disagree": 0}, "on_each_pair's_order": {"agree": 0, "disagree": 0, "too_close_to_tell": 1}, "mean_difference": 0.085, "mean_absolute_difference_as_percent_of_the_mean_size": 8.1, "mean_absolute_difference_in_changes_between_members_as_percent_of_their_mean_size": 25.0}, "ωB97M-V against r²SCAN+rVV10": {"on_each_member's_sign": {"agree": 2, "disagree": 0}, "on_each_pair's_order": {"agree": 0, "disagree": 0, "too_close_to_tell": 1}, "mean_difference": 0.185, "mean_absolute_difference_as_percent_of_the_mean_size": 17.6, "mean_absolute_difference_in_changes_between_members_as_percent_of_their_mean_size": 175.0}, "CCSD(T) on a cluster against r²SCAN+rVV10": {"on_each_member's_sign": {"agree": 2, "disagree": 0}, "on_each_pair's_order": {"agree": 0, "disagree": 0, "too_close_to_tell": 1}, "mean_difference": 0.18, "mean_absolute_difference_as_percent_of_the_mean_size": 17.1, "mean_absolute_difference_in_changes_between_members_as_percent_of_their_mean_size": 100.0}, "RPBE against r²SCAN+rVV10": {"on_each_member's_sign": {"agree": 2, "disagree": 0}, "on_each_pair's_order": {"agree": 1, "disagree": 0}, "mean_difference": 0.67, "mean_absolute_difference_as_percent_of_the_mean_size": 63.8, "mean_absolute_difference_in_changes_between_members_as_percent_of_their_mean_size": 150.0}}}, {"quantity": "the reaction energy, in eV", "methods_and_checks": ["Plane-wave PAW DFT on slabs in the DFT code, with no zero-point terms. A learned potential proposed the structures, r²SCAN+rVV10 converged them, and any other method is a single point on those. This sort of step hasn't been checked against measurements. Where 17 of our saddles' energies from the gas were set against experiments, mostly for small molecules on silicon and metals, r²SCAN+rVV10 was off by 0.38 eV on average (70% of their mean size), and too low in 16. On the same structures the error was 0.30 eV (55%) in rev-vdW-DF2, 0.28 eV (51%) in RPBE. RPBE has no dispersion term, so can put a state that dispersion binds, as it does a large adsorbed molecule, far too high. The methods' agreement is therefore also counted without it. A value “on a cluster” is a hybrid's on the slab, corrected to the named method on a cluster that is cut from it, and so isn't independent of that hybrid's."], "members": [{"member": "Ge, at a surface Ge atom", "r²SCAN+rVV10": -2.41, "CCSD(T) on a cluster": -2.25, "HSE06-D3(BJ)": -2.44, "rev-vdW-DF2": -2.13, "RPBE": -1.81, "ωB97M-V": -2.15}, {"member": "Si, at a surface Si atom", "r²SCAN+rVV10": -2.28, "CCSD(T) on a cluster": -2.1, "HSE06-D3(BJ)": -2.32, "rev-vdW-DF2": -2.0, "RPBE": -1.66, "ωB97M-V": -2.01}], "agreement": {"margin": 0.03, "all methods but CCSD(T) on a cluster and RPBE": {"on_each_member's_sign": {"agree": 2, "disagree": 0}, "on_each_pair's_order": {"agree": 1, "disagree": 0}}, "all methods": {"on_each_member's_sign": {"agree": 2, "disagree": 0}, "on_each_pair's_order": {"agree": 1, "disagree": 0}}, "HSE06-D3(BJ) against r²SCAN+rVV10": {"on_each_member's_sign": {"agree": 2, "disagree": 0}, "on_each_pair's_order": {"agree": 1, "disagree": 0}, "mean_difference": -0.035, "mean_absolute_difference_as_percent_of_the_mean_size": 1.5, "mean_absolute_difference_in_changes_between_members_as_percent_of_their_mean_size": 7.7}, "rev-vdW-DF2 against r²SCAN+rVV10": {"on_each_member's_sign": {"agree": 2, "disagree": 0}, "on_each_pair's_order": {"agree": 1, "disagree": 0}, "mean_difference": 0.28, "mean_absolute_difference_as_percent_of_the_mean_size": 11.9, "mean_absolute_difference_in_changes_between_members_as_percent_of_their_mean_size": 0.0}, "ωB97M-V against r²SCAN+rVV10": {"on_each_member's_sign": {"agree": 2, "disagree": 0}, "on_each_pair's_order": {"agree": 1, "disagree": 0}, "mean_difference": 0.265, "mean_absolute_difference_as_percent_of_the_mean_size": 11.3, "mean_absolute_difference_in_changes_between_members_as_percent_of_their_mean_size": 7.7}, "CCSD(T) on a cluster against r²SCAN+rVV10": {"on_each_member's_sign": {"agree": 2, "disagree": 0}, "on_each_pair's_order": {"agree": 1, "disagree": 0}, "mean_difference": 0.17, "mean_absolute_difference_as_percent_of_the_mean_size": 7.2, "mean_absolute_difference_in_changes_between_members_as_percent_of_their_mean_size": 15.4}, "RPBE against r²SCAN+rVV10": {"on_each_member's_sign": {"agree": 2, "disagree": 0}, "on_each_pair's_order": {"agree": 1, "disagree": 0}, "mean_difference": 0.61, "mean_absolute_difference_as_percent_of_the_mean_size": 26.0, "mean_absolute_difference_in_changes_between_members_as_percent_of_their_mean_size": 15.4}}}]}